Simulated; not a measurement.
{"formula": "C36H34N2NiO6", "space_group": "P-1", "property": "surface energy and band edges", "of": {"face": "(0 1 -1)", "termination": "H, with H (out of C2OH) at 0.35 Å, H at 0.67 Å, CH at 0.78 Å, H at 1.01 Å, H (out of CH2) at 1.14 Å, C2H (out of C3H2) at 1.40 Å, C (out of CN) at 1.77 Å, N (out of CN) at 1.95 Å, CH (out of C3H2) at 2.32 Å, CH (out of CH2) at 2.48 Å, H at 2.74 Å, C at 3.16 Å, C2O (out of C2OH) at 3.35 Å and 3 H at 4.01 Å beneath it as cut"}, "method": {"name": "r²SCAN+rVV10 on a slab, with HSE06 for the band edges that are marked so", "program": "dft", "known_error": "Magnets with a gap are untested, and on ten faces of other crystals ionisation energies were on average 0.8 eV too low in r²SCAN and 0.4 eV off in HSE06, and up to 1.7 and 1.1 too low."}, "notes": ["The slab was started in the crystal's magnetic order, and no other was tried at the face.", "Layers, chains or molecules can stay where the learned potential left them, with forces under the limit, so the outer atoms' moves are unsure.", "The moments are sizes, for each element's outermost atoms, however deep those lie. Each is within a sphere whose radius is about 0.4 of its atom's shortest bond, so a change in that bond at the face changes the value by that alone.", "The cut isn't flat, but goes round some atoms.", "The cut breaks no bond between nearest neighbours.", "The slab's atoms weren't shaken in DFT, so any distortion that orders the orbitals at the face may have been missed. In our tests with a U on six faces whose ions have a choice of orbitals, shaking lowered two surface energies, by 12 and 23%.", "The slab is bare and stoichiometric. A learned potential (PET-OMat) chose its cut and starting positions, from which r²SCAN+rVV10 relaxed it, with its middle held. A reconstruction may have been missed.", "The remaining notes are on the crystal's structure and ground state.", "Without a U, the gap in r²SCAN+rVV10 of a compound with moments on an open d shell can be several times too narrow.", "r²SCAN+rVV10 can choose the wrong magnetic order, or give one to a crystal that really has none."], "caution": "Some of these results are doubtful; see the notes after them.", "structure": {"cell": {"a": 6.087, "b": 7.267, "c": 17.142, "alpha": 98.08, "beta": 96.13, "gamma": 95.54}, "sites": [["N", "2i", 0.3899, 0.3959, 0.9136], ["H", "2i", 0.0294, 0.9046, 0.2555], ["H", "2i", 0.023, 0.7043, 0.5196], ["H", "2i", 0.0323, 0.3516, 0.2348], ["H", "2i", 0.1448, 0.5638, 0.9467], ["H", "2i", 0.2006, 0.5584, 0.8469], ["H", "2i", 0.1867, 0.7262, 0.679], ["H", "2i", 0.2293, 0.5428, 0.3583], ["H", "2i", 0.2788, 0.317, 0.7201], ["H", "2i", 0.2819, 0.4866, 0.0854], ["H", "2i", 0.3359, 0.0281, 0.3629], ["H", "2i", 0.3269, 0.9274, 0.4959], ["H", "2i", 0.3253, 0.7349, 0.1047], ["H", "2i", 0.3245, 0.3332, 0.4634], ["H", "2i", 0.393, 0.6863, 0.9244], ["H", "2i", 0.395, 0.1307, 0.9402], ["H", "2i", 0.3819, 0.9116, 0.8037], ["H", "2i", 0.4124, 0.6003, 0.1794], ["Ni", "1a", 0, 0, 0], ["C", "2i", 0.028, 0.8612, 0.3136], ["C", "2i", 0.0213, 0.7497, 0.462], ["C", "2i", 0.1453, 0.2644, 0.6728], ["C", "2i", 0.1532, 0.3219, 0.5981], ["C", "2i", 0.1931, 0.1159, 0.1302], ["C", "2i", 0.1995, 0.9316, 0.374], ["C", "2i", 0.1946, 0.8748, 0.4482], ["C", "2i", 0.2022, 0.3338, 0.2551], ["C", "2i", 0.2749, 0.5604, 0.9079], ["C", "2i", 0.2955, 0.2487, 0.9402], ["C", "2i", 0.3112, 0.2083, 0.2081], ["C", "2i", 0.3124, 0.4405, 0.3238], ["C", "2i", 0.3425, 0.4487, 0.5835], ["C", "2i", 0.3581, 0.7087, 0.698], ["C", "2i", 0.395, 0.6073, 0.1158], ["C", "2i", 0.4111, 0.44, 0.5102], ["C", "2i", 0.4644, 0.5767, 0.6526], ["C", "2i", 0.4685, 0.8151, 0.7673], ["O", "2i", 0.0117, 0.8683, 0.8861], ["O", "2i", 0.1082, 0.2434, 0.9643], ["O", "2i", 0.2968, 0.0293, 0.0788]], "relaxed_in": "r²SCAN+rVV10", "starting_structure": "a measured one from the Crystallography Open Database", "slab": {"atoms": 237, "thickness_A": 20.9, "surface_cell": {"a": 6.09, "b": 17.83, "gamma": 101.5}}}, "values": {"surface_energy_J_per_m2": 0.14, "ionisation_energy_eV": 4.77, "electron_affinity_eV": 2.7, "ionisation_energy_hse06_eV": 5.06, "electron_affinity_hse06_eV": 2.4, "gap_at_face_eV": 2.07, "tensile_surface_stress_averaged_over_directions_N_per_m": 0.0, "outer_atoms_move_out_from_slab_middle_A": {"H": -2.25}, "moment_within_spheres_of_topmost_atoms_μB": {"Ni": 1.64}, "their_moment_within_spheres_in_the_crystal_μB": {"Ni": 1.64}}, "ground_state": {"method": "r²SCAN+rVV10", "program": "dft", "energy_above_hull_meV_per_atom": 165, "magnetic_order": "ferromagnetic", "kind_of_order_is_decided_in_this_method": false}, "notes_on_the_results": {"notes": ["Relaxing moves H atoms by up to 3.7 Å, so the values are of a face that has rearranged, and may no longer end as it was cut.", "The remaining notes are on the crystal's structure and ground state.", "The magnetic order is undecided, since the lowest states are too close to rank with confidence."]}, "run_times": {"this_property": ["The learned potential PET-OMat, first guess at the structure, which DFT may not use (79 atoms): 34 s on 4 vCPUs (Intel Xeon).", "The learned potential PET-OMat, screening and relaxations of candidate slabs, 2 runs: 3.9 min (at most 96 atoms, 1 face) and 18 min (at most 200 atoms, 8 faces) on 16 vCPUs.", "r²SCAN+rVV10 relaxation in a fixed cell, 2 runs (3 k-points, spin-polarised, cell with vacuum): 5.9 min (158 atoms, 22 steps) and 12 min (237 atoms, 23 steps) on 16 vCPUs (Intel Xeon).", "r²SCAN+rVV10 single point, 4 runs (spin-polarised): from 44 s (79 atoms, 32 k-points) to 6.6 min (237 atoms, 8 k-points, cell with vacuum) on 16 vCPUs (Intel Xeon), summing to 11 min.", "r²SCAN+rVV10 single point with band energies, 2 runs (spin-polarised): 28 s (79 atoms, 12 k-points, bands at 1 k-point) and 7.3 min (237 atoms, 8 k-points, bands at 17 k-points, cell with vacuum) on 16 vCPUs (Intel Xeon).", "HSE06 single point with band energies (79 atoms, 12 k-points, bands at 3 k-points, spin-polarised): 41 s on 32 vCPUs (AMD EPYC).", "HSE06 single point (158 atoms, 2 k-points, spin-polarised, cell with vacuum): 3.6 min on 16 vCPUs (Intel Xeon).", "Together these used 17 vCPU-hours."]}}